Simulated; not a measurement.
{"formula": "Cs3SnF7", "space_group": "P4/mbm", "property": "Mössbauer parameters", "of": {"nucleus": "119Sn"}, "method": {"name": "r²SCAN", "program": "dft", "known_error": "In our tests its isomer shifts missed 27 measured ones by 0.12 mm/s on average, and its splittings were typically a quarter off, and too large for tin(II)."}, "notes": ["The parameters are for atoms at rest. Velocities are for the γ ray of 23.87 keV. The splitting has the sign of eQVzz, for the excited level's tabulated quadrupole moment Q of −132 mb (Stone, IAEA, INDC(NDS)-0833, 2021).", "The isomer shift is against CaSnO₃ or SnO₂, from the density at the nucleus by a straight line that is fitted to the measured shifts of 27 sites. How well it ranks similar crystals hasn't been tested.", "Spin–orbit coupling is left out, which can move the gradients at and beside Sn. In our tests it moved some heavy elements' by next to nothing, and Bi's in Bi₂Se₃ by over half.", "The remaining notes are on the crystal's structure and ground state.", "The gap of a halide in r²SCAN is typically 25 to 35% too narrow, by our tests."], "structure": {"cell": {"a": 8.522, "c": 6.406}, "sites": [["Cs", "2a", 0, 0, 0], ["Cs", "4h", 0.1916, 0.6916, 0.5], ["Sn", "2d", 0, 0.5, 0], ["F", "2b", 0, 0, 0.5], ["F", "4g", 0.1636, 0.6636, 0], ["F", "8k", 0.3864, 0.8864, 0.2218]], "relaxed_in": "r²SCAN", "starting_structure": "a guess, made by putting other elements into another crystal's structure, and relaxing or resizing it with learned potentials"}, "values": {"sites": {"Sn": {"isomer_shift_mm_per_s": -0.24, "quadrupole_splitting_mm_per_s": -0.14, "Vzz_1e21_V_per_m2": 1.7, "asymmetry": 0.37, "Vzz_axis": "at right angles to c"}}}, "ground_state": {"method": "r²SCAN", "program": "dft", "energy_above_hull_meV_per_atom": 4, "magnetic_order": "none"}, "notes_on_the_results": {"notes": ["By Löwdin's projections, Sn's valence shell holds 0.71 s and 1.25 p electrons, of which the p orbital along the axis of Vzz holds 0.41 electrons, and the two across it 0.42 each on average. These counts move charge from anions to cations, so they compare only between sites with like neighbours, and to about 0.03 electron. In our tests an imbalance of under 0.2 electron followed the gradient poorly. In a few test crystals an s electron was worth about +3.6 mm/s of shift, and a p electron −0.4."]}, "run_times": {"this_property": ["r²SCAN single point with electric field gradients (22 atoms, 72 k-points): 23 s on 4 vCPUs (Intel Xeon).", "r²SCAN single point (22 atoms, 72 k-points): 44 s on 4 vCPUs (Intel Xeon).", "Together these used 4.5 vCPU-minutes."]}}